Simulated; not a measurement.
{"formula": "LaI3", "space_group": "Cmcm", "property": "Seebeck coefficient against doping and temperature", "of": {"carriers": "holes"}, "method": {"name": "Boltzmann equation at a constant relaxation time, on r²SCAN's bands with spin–orbit coupling and without rVV10", "program": "The DFT code and BoltzTraP2 26.3.1", "known_error": "In our only tests with gaps over 1 eV in r²SCAN, on three oxides and TiCoSb, whose gaps reach 2.2 eV, it fell short of all 14 measured coefficients, typically by a third. Our checks add no k-points between the lines that a note describes, so a value can occasionally be off by several times what they show, above all where many bands cross near an edge, as in a supercell."}, "notes": ["Each mass is that of one parabolic band with as many holes and the same conductivity or Seebeck coefficient.", "The values without an axis are for grains of all orientations side by side.", "While one sign of carrier conducts, the coefficient depends on how the relaxation time changes with energy, and not on its length. The second set of values has scattering in proportion to the density of states, which in doped crystals missed measurements by more, nearly always falling short, and sometimes had the wrong sign.", "The highest power factor is sought among the dopings of 10¹⁷ to 10²¹ per cm³ that give the coefficient the carriers' own sign, and leave the Fermi level within 0.5 eV of the gap.", "Doping only moves the Fermi level in the static crystal's bands, which is crude at 10²¹ per cm³. Phonon drag and polarons are left out, and whether the crystal can be so doped or so heated isn't calculated.", "The remaining notes are on the crystal's structure and ground state.", "The gap of a halide in r²SCAN+rVV10 is typically 25 to 35% too narrow, by our tests.", "With spin–orbit coupling a gap in r²SCAN+rVV10 is usually too narrow, so it needn't be nearer the real one than the gap without."], "structure": {"cell": {"a": 4.43, "b": 14.004, "c": 10.072}, "sites": [["La", "4c", 0, 0.243, 0.25], ["I", "4c", 0, 0.5789, 0.25], ["I", "8f", 0, 0.144, 0.5645]], "relaxed_in": "r²SCAN+rVV10", "starting_structure": "a calculated one from the Materials Project"}, "values": {"net_doping_per_cm3": [1e+18, 1e+19, 1e+20, 1e+21], "seebeck_coefficient_microvolt_per_K": {"300 K": [451, 258, 100, 29], "600 K": [550, 354, 173, 58], "900 K": [612, 415, 226, 87]}, "seebeck_coefficient_with_scattering_by_density_of_states_microvolt_per_K": {"300 K": [395, 204, 56, -1], "600 K": [486, 290, 111, 4], "900 K": [541, 343, 155, 16]}, "seebeck_coefficient_by_axis_microvolt_per_K": {"a": {"300 K": [454, 261, 107, 42], "600 K": [564, 368, 190, 83], "900 K": [639, 442, 255, 120]}, "b": {"300 K": [449, 256, 98, 21], "600 K": [547, 350, 169, 56], "900 K": [608, 410, 222, 88]}, "c": {"300 K": [451, 258, 98, 26], "600 K": [548, 351, 169, 49], "900 K": [606, 408, 219, 71]}}, "conductivity_over_relaxation_time_1e18_per_ohm_m_s": {"300 K": [0.044, 0.43, 3.8, 23], "600 K": [0.037, 0.37, 3.4, 22], "900 K": [0.032, 0.32, 3.0, 21]}, "conductivity_over_relaxation_time_by_axis_1e18_per_ohm_m_s": {"a": {"300 K": [0.021, 0.2, 1.9, 16], "600 K": [0.019, 0.19, 1.8, 16], "900 K": [0.018, 0.17, 1.7, 16]}, "b": {"300 K": [0.026, 0.25, 2.2, 12], "600 K": [0.022, 0.21, 2.0, 11], "900 K": [0.018, 0.18, 1.7, 11]}, "c": {"300 K": [0.085, 0.83, 7.3, 41], "600 K": [0.072, 0.71, 6.5, 39], "900 K": [0.06, 0.6, 5.6, 35]}}, "undoped_seebeck_coefficient_microvolt_per_K": {"900 K": 751}, "undoped_seebeck_coefficient_with_scattering_by_density_of_states_microvolt_per_K": {"900 K": 948}, "undoped_seebeck_coefficient_by_axis_microvolt_per_K": {"a": {"900 K": 481}, "b": {"900 K": 423}, "c": {"900 K": 983}}, "undoped_conductivity_over_relaxation_time_1e18_per_ohm_m_s": {"900 K": 2.7e-05}, "undoped_conductivity_over_relaxation_time_by_axis_1e18_per_ohm_m_s": {"a": {"900 K": 1.7e-05}, "b": {"900 K": 1.8e-05}, "c": {"900 K": 4.6e-05}}, "undoped_carriers_of_each_sign_per_cm3": {"900 K": 690000000000000.0}, "fermi_level_below_the_valence_band_top_eV": {"300 K": [-0.07, -0.01, 0.09, 0.35], "600 K": [-0.2, -0.08, 0.06, 0.33], "900 K": [-0.36, -0.18, 0.01, 0.31]}, "conductivity_mass_in_electron_masses": {"300 K": [0.65, 0.66, 0.74, 1.2], "600 K": [0.75, 0.76, 0.83, 1.3], "900 K": [0.88, 0.89, 0.94, 1.4]}, "seebeck_mass_in_electron_masses": {"300 K": [0.72, 0.72, 0.77, 0.96], "600 K": [0.78, 0.78, 0.81, 0.99], "900 K": [0.84, 0.84, 0.86, 1.0]}, "highest_power_factor_over_relaxation_time_1e10_W_per_m_K2_s": {"300 K": 3.9, "600 K": 10, "900 K": 18}, "doping_at_that_power_factor_per_cm3": {"300 K": 5e+19, "600 K": 2e+20, "900 K": 3e+20}, "seebeck_coefficient_at_that_power_factor_microvolt_per_K": {"300 K": 137, "600 K": 140, "900 K": 144}, "gap_of_these_bands_eV": 1.96}, "ground_state": {"method": "r²SCAN+rVV10", "program": "dft", "energy_above_hull_meV_per_atom": 0, "magnetic_order": "none"}, "notes_on_the_results": {"notes": ["The bands have a gap of 1.96 eV, against a gap of 2.19 eV without spin–orbit coupling. r²SCAN puts empty f bands too low and filled ones too high, so these results would be unreliable if the narrow f bands of La lay near a band edge, which this calculation doesn't tell.", "Within 0.3 eV of their top, the valence bands have maxima at Γ (one valley).", "The sums count the calculated bands' states within 1.2 eV of the band edges, with BoltzTraP2's limit on the Fermi function's argument (fd._FD_XMAX) set to 60. For the second set, our script finds the mean squared velocity at each energy in bins of 0.005 meV, on up to eight randomly shifted k-meshes.", "BoltzTraP2 interpolated the bands from 369 k-points that symmetry leaves distinct, and misses further points near the edges by about 1 meV. The crystal's lattice planes lie up to 10.1 Å apart, so each k-point near a band edge was put on a line of 12 across the zone, at right angles to those planes. As a check, the sums were repeated with lines of half as many, and with a Fourier series that is smoother from one line to the next, each time with other random shifts. That changes the given tables of Seebeck coefficients and conductivities by 2% or less, with a coefficient's size taken as at least 86 μV/K and at most 500.", "The undoped values hang on the gap, and the coefficient above all on the assumption that electrons and holes have the same relaxation time. At 900 K they hold only for a perfect crystal, since a real one's defects can outnumber so few carriers. At 300 and 600 K so few carriers cross the gap that they aren't given."]}, "run_times": {"this_property": ["r²SCAN single point, 2 runs (8 atoms): 7 s (45 k-points) and 14 s (144 k-points) on 4 vCPUs (AMD EPYC).", "r²SCAN single point with band energies, 2 runs (8 atoms, 45 k-points): 10 s (bands at 16 k-points) and 17 s (bands at 52 k-points) on 4 vCPUs (AMD EPYC).", "r²SCAN+SOC single point with band energies, 3 runs (8 atoms, 45 k-points): from 15 s (bands at 34 k-points) to 27 s (bands at 84 k-points) on 16 vCPUs (AMD EPYC), summing to 57 s.", "r²SCAN+SOC single point with band energies, 2 runs (8 atoms, 45 k-points, bands at 131 k-points): 5.2 to 6.6 min each on 4 vCPUs (Intel Xeon).", "BoltzTraP2, band interpolation and Boltzmann transport, 3 runs (8 atoms, 12 bands): from 11 s (251 irreducible k-points) to 15 s (369 irreducible k-points) on 4 vCPUs (AMD EPYC), summing to 38 s.", "BoltzTraP2, band interpolation and search for valleys (8 atoms, 12 bands, 113 irreducible k-points): 2 s on 4 vCPUs (AMD EPYC).", "Together these used 68 vCPU-minutes."]}}